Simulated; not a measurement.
{"formula": "K4ReO4", "space_group": "C2/m", "property": "electric field gradients and quadrupole couplings", "method": {"name": "r²SCAN", "program": "dft", "known_error": "In our tests on 74 crystals, none a known magnet or with a U, 83 quadrupole couplings lay typically 10% from the measured ones, but small ones can be far off, and in four salts with nearly degenerate d orbitals Fe's Mössbauer splittings were mostly 1.6 to 3 times too large."}, "notes": ["The gradients are for atoms at rest. Vzz is the tensor's principal value of largest size. A coupling is the size of eQVzz/h, for the isotope's tabulated quadrupole moment Q (Stone, IAEA, INDC(NDS)-0833, 2021). A site's number counts its element's sites in the structure's order. The gradients are calculated with harder PAW data than usual, which can change the gradients at elements other than Re by about a tenth.", "Spin–orbit coupling is left out, which can move the gradients at and beside Re. In our tests it moved some heavy elements' by next to nothing, and Bi's in Bi₂Se₃ by over half.", "The gradients are those of the magnetic state, whose order, uneven filling of the orbitals or slight distortion can give a site a gradient or an asymmetry that the structure's symmetry forbids. Where it makes a site's atoms differ, the largest is given. An NQR line leaves out the hyperfine field of that order, which would split it.", "The remaining notes are on the crystal's structure and ground state.", "The magnetic orders were compared without spin–orbit coupling, which is strong on Re, and can change which is lowest.", "r²SCAN can choose the wrong magnetic order, or give one to a crystal that really has none."], "caution": "Some of these results are doubtful; see the notes after them.", "values": {"sites": {"K1": {"Vzz_1e21_V_per_m2": 3.68, "asymmetry": 0.89, "isotope": "39K", "quadrupole_coupling_size_MHz": 5.36, "highest_NQR_line_MHz": 3.01}, "K2": {"Vzz_1e21_V_per_m2": 3.46, "asymmetry": 0.08, "isotope": "39K", "quadrupole_coupling_size_MHz": 5.05, "highest_NQR_line_MHz": 2.53}, "Re": {"Vzz_1e21_V_per_m2": 74.3, "asymmetry": 0.49, "Vzz_axis": "at 90° to its shortest bond (to O)", "isotope": "187Re", "quadrupole_coupling_size_MHz": 3483, "highest_NQR_line_MHz": 1002}, "O": {"Vzz_1e21_V_per_m2": 4.78, "asymmetry": 0.5, "isotope": "17O", "quadrupole_coupling_size_MHz": 2.96, "highest_NQR_line_MHz": 0.849}}}, "structure": {"cell": {"a": 9.401, "b": 6.254, "c": 6.239, "beta": 106.96}, "sites": [["K", "4i", 0.1952, 0, 0.5816], ["K", "4i", 0.3802, 0, 0.1342], ["Re", "2a", 0, 0, 0], ["O", "8j", 0.1103, 0.2095, 0.1975]], "relaxed_in": "r²SCAN", "starting_structure": "a calculated one, made by putting other elements into a structure from the Materials Project or the Crystallography Open Database and relaxing it with the learned potential PET-OMat"}, "ground_state": {"method": "r²SCAN", "program": "dft", "energy_above_hull_meV_per_atom": 32, "magnetic_order": "antiferromagnetic"}, "notes_on_the_results": {"notes": ["By Löwdin's projections, Re's d orbitals hold 5.10 electrons, and dxy + dx²−y² − (dxz + dyz)/2 − dz² is −0.94, with z along the axis of Vzz. These counts move charge from anions to cations, so they compare only between sites with like neighbours, and to about 0.03 electron. A positive imbalance makes Vzz more positive, but uneven p orbitals, which aren't counted, often outweigh it.", "Where the asymmetry is near 1, Vzz's sign and axis say little.", "The remaining notes are on the crystal's structure and ground state.", "Without a U, the gap in r²SCAN of a compound with moments on an open d shell can be several times too narrow."]}, "run_times": {"this_property": ["r²SCAN single point with electric field gradients (18 atoms, 120 k-points, spin-polarised, 800 eV cutoff): 2.2 min on 16 vCPUs (Intel Xeon).", "r²SCAN single point (18 atoms, 120 k-points, spin-polarised): 34 s on 16 vCPUs (AMD EPYC).", "Together these used 44 vCPU-minutes."]}}